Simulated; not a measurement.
{"formula": "Sc2O2Se", "space_group": "Fddd", "property": "orbital make-up of the electronic states", "method": {"name": "r²SCAN, with Löwdin's projections of the states", "program": "our DFT code", "known_error": "In our tests on 61 crystals, our DFT code and VASP agreed within 0.05 eV on a centre and 1 point on a share nine times in ten, but another choice of orbitals often changes a share by 10 to 60% of itself, and typically moves a centre by 0.1 eV, or by 0.3 for an early metal's d and 0.7 for a metal's p."}, "notes": ["Our DFT code projects the states on free atoms' orbitals, made orthogonal by Löwdin's method, and our own script averages over energy, so counts and shares are approximate.", "A shell's centre is the mean energy of the middle 80% of its filled states, over all its element's atoms, and its marks are the means around their 10% and 90% points. Its count includes its share of the bonds, so a formally empty shell has one too.", "What a shell has below the lowest energy that is counted, as in the 2s bands of N, O and F, is left out, so its count can be short.", "Energies are from the valence-band top, and states are counted down to −12 eV. A shell may have gaps between its marks, so its centre is a mean and needn't be a level. Weight in a distant band can pull a mark far out, and the centre too.", "The shares of the highest filled and the lowest empty state are means over any states that are degenerate with them. Those within 0.3 eV can differ, since a flatter band nearby can outweigh that state.", "The rest of the states lies in shells that aren't named, such as most elements' outer s, or in no orbital, as between the atoms. Most metals' empty p shells aren't projected on, so their neighbours' counts and shares take in part of that weight.", "The d shell of Sc is wide enough to take in part of the neighbours' states, so its weight in the filled states can be too high.", "These states are calculated without spin–orbit coupling, which would split Se 4p.", "The remaining notes are on the crystal's structure and ground state.", "The gap in r²SCAN is typically 20 to 30% too narrow, by our tests."], "caution": "The crystal's structure or ground state is in some doubt; see the notes after the results.", "structure": {"origin_choice": 2, "cell": {"a": 6.803, "b": 9.052, "c": 9.418}, "sites": [["Sc", "16f", 0.125, 0.4361, 0.125], ["O", "16g", 0.125, 0.125, 0.49], ["Se", "8a", 0.125, 0.125, 0.125]], "relaxed_in": "r²SCAN", "starting_structure": "a calculated one from the Alexandria database"}, "values": {"filled_shells": {"Sc 3d": {"electrons_per_atom": 1.3, "centre_eV": -3.72, "lower_mark_eV": -5.4, "upper_mark_eV": -1.1}, "O 2p": {"electrons_per_atom": 4.9, "centre_eV": -4.08, "lower_mark_eV": -5.3, "upper_mark_eV": -2.3}, "Se 4p": {"electrons_per_atom": 4.8, "centre_eV": -1.8, "lower_mark_eV": -4.4, "upper_mark_eV": -0.6}}, "shares_within_0.3_eV_of_the_valence_band_top_percent": {"Se 4p": 70, "O 2p": 20, "Sc 3d": 8, "the rest": 2}, "shares_within_0.3_eV_of_the_conduction_band_bottom_percent": {"Sc 3d": 90, "O 2p": 5, "Se 4p": 1, "the rest": 4}, "shares_of_the_highest_filled_state_percent": {"Se 4p": 70, "O 2p": 21, "Sc 3d": 7, "the rest": 2}, "shares_of_the_lowest_empty_state_percent": {"Sc 3d": 90, "O 2p": 5, "the rest": 5}}, "ground_state": {"method": "r²SCAN", "program": "our DFT code", "energy_above_hull_meV_per_atom": 45, "magnetic_order": "none"}, "notes_on_the_results": {"notes": ["The remaining notes are on the crystal's structure and ground state.", "Another structure of this formula, one built by analogy with a form of Sc₂O₂S, in space group P6_3/mmc, lies 45 meV per atom below the crystal."]}, "run_times": {"this_property": ["Our DFT code, r²SCAN single point with density of states (10 atoms, 6×6×6 k-mesh, 12×12×12 k-mesh for the density of states): 15 s on 16 vCPUs (AMD EPYC)."]}}